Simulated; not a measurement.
{"formula": "Sc2GeSe4", "space_group": "Fd-3m", "property": "point defect", "of": {"defect": "Eu on Sc's site"}, "method": {"name": "HSE06 supercell at one k-point, with the atoms held where r²SCAN+rVV10 left them after a search in PBEsol, and corrected for its size", "program": "VASP 6.6.1, with our DFT code for the band gap and the permittivities, and pydefect 0.10.1 for the correction", "known_error": "Levels of a 4f shell weren't checked against measurement, but in r²SCAN Eu's lay 1.1 and 2.9 eV nearer the valence band, in two crystals, than an empirical model of spectra puts them."}, "notes": ["Charges from +2 to −2 were calculated, in a supercell of 56 atoms whose images lie 11.3 Å apart. There, at one mean-value k-point, away from Γ, VASP relaxed 17 defect structures with PBEsol, and then, with r²SCAN+rVV10, the best at each charge that the defect held. A relaxation stops, often at its first step in the second functional, once it is predicted to gain under 4 meV more in the first or 8 meV in the second, and that gain is counted. One that runs out of steps may have up to 50 meV left. The size correction (after Kumagai and Oba) uses a static permittivity of 21.", "Each charge's spin was set by Hund's rule. An electron that might trap itself beside it wasn't sought."], "caution": "Some of these results are doubtful; see the notes after them.", "structure": {"origin_choice": 2, "cell": {"a": 11.253}, "sites": [["Sc", "16c", 0, 0, 0], ["Ge", "8b", 0.375, 0.375, 0.375], ["Se", "32e", 0.2402, 0.2402, 0.2402]], "relaxed_in": "r²SCAN+rVV10", "starting_structure": "a calculated one from the Open Quantum Materials Database"}, "values": {"stable_charges": null, "transition_levels": null}, "ground_state": {"method": "r²SCAN+rVV10", "program": "our DFT code", "energy_above_hull_meV_per_atom": 88, "magnetic_order": "none"}, "notes_on_the_results": {"notes": ["VASP then ran HSE06 on two of the defect's structures and on the perfect cell, with the atoms held. Those are the states that were stable in r²SCAN or might become so, with any other spin that lay lowest in PBEsol but that neither of the two could hold, and the hybrid hasn't tested any other charge. The valence-band top is the perfect cell's highest level, moved by r²SCAN's step from its k-point to the true top, and the gap of 1.2 eV is HSE06's by our DFT code.", "Its levels in HSE06 aren't settled, since not every run finished soundly.", "Counting from the valence-band top, the study from r²SCAN+rVV10's energies, in the same gap, has (0/−1) at 0.19 eV.", "These further numbers aren't settled. HSE06 has only a state at a charge of −1, and so no level.", "The remaining notes are on the crystal's structure and ground state.", "Another structure of this formula, one built by analogy in space group Pnma, lies 16 meV per atom below the crystal.", "At its size, the gap in r²SCAN+rVV10 is typically 20 to 40% too narrow, by our tests, and can be under half the real one."]}, "run_times": {"this_property": ["Our DFT code, r²SCAN single point, 2 runs (14 atoms): 8 s (3×3×3 k-mesh) and 10 s (5×5×5 k-mesh) on 4 vCPUs (AMD EPYC).", "Our DFT code, r²SCAN single point with band energies, 3 runs (14 atoms, 4×4×4 k-mesh): from 12 s (bands at 15 k-points) to 16 s (bands at 33 k-points) on 4 vCPUs (AMD EPYC), summing to 42 s.", "Our DFT code, HSE06 single point with band energies (14 atoms, 4×4×4 k-mesh, bands at 2 k-points): 1.9 min on 16 vCPUs (AMD EPYC).", "Our DFT code, r²SCAN single point with band energies (14 atoms, 4×4×4 k-mesh, bands at 4 k-points): 9 s on 4 vCPUs (AMD EPYC).", "Our DFT code, r²SCAN DFPT Γ-point phonons, permittivity and Born charges with their ground state (14 atoms, 4×4×4 k-mesh, 6×6×6 k-mesh for the density and further k-points of its own for the field's response): 73 s on 16 vCPUs (AMD EPYC).", "pydefect, finite-size charge corrections, 16 runs: 2 to 5 s each on 4 vCPUs, summing to 40 s.", "Its runs, timed or not, include those on the perfect crystal, and the semilocal search for the defect's structures."]}}